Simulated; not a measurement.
{"material": "amorphous Al₃₇Si₃₆B₂₇ oxide", "family": "silicate glasses and oxynitrides", "design": {"base": "Si", "second": "B", "second_percent": 27, "third": "Al", "third_percent": 37, "fourth": null, "fourth_percent": 0, "nitrogen": 0}, "nominal_atomic_percent": {"Al": 13.81, "B": 10.07, "O": 62.69, "Si": 13.43}, "method": "The learned potential PET-MAD-S 1.6 cooled 6 melts of about 100 atoms (starting temperature 3900 to 4500 K) at 110 to 120 K/ps, with its pressure corrected to DFT's, to 45% of their starting temperature, and then to 300 K in a few ps. r²SCAN+rVV10 then relaxed each glass's atoms and volume at 0 K. Springs kept the hot anions from pairing. So fast a quench leaves more disorder than a real glass has, and the composition may really crystallise or unmix. VASP then calculated the cells in r²SCAN+rVV10 at one k-point, without spin. A cell counts as relaxed if no force is over 0.15 eV/Å. A learned potential proposes how the ions follow a strain or a field, and directions in which it slides are pinned. That can leave one cell's modulus a fifth too high. The moduli are Voigt's averages, an upper bound. Neighbours are counted within 1.32 times the cation's usual distance to its three nearest anions, and their means are over the cations. The mean bond length averages each kind of bond's median. The formation energy is from the elements' crystals and molecules, whose runs had their own cutoff and k-meshes, with no correction. The electrons' responses are plain r²SCAN's. The spectrum is of independent electrons on a finer mesh, with the empty bands raised by HSE06's shift. Tauc's line is fitted where α is 30,000 to 200,000 per cm, and no gap is given where it ends well below the cells' lowest transitions. The index is at 633 nm, from ε∞ in a finite field, with that spectrum's dispersion.", "check_against_measurements": {"summary": "Against measurements on dense films and bulk glasses of oxides and oxynitrides, this method's mean error, and its root-mean-square error in a change, were: density 1% low and 5% (45 cases); Young's modulus 18% low and 21% (29 cases); index 1% high and 3% (34 cases); dielectric constant κ 3% low and 37% (76 cases); Tauc gap 13% low and 23% (31 cases, and 1 with no value). Over amorphous materials of all sorts, they were 1% high and 2% for 50 bond lengths, and 1% high and 13% for 53 coordination numbers. No formation energy or thermal conductivity was compared.", "properties": {"density": {"bar": "met", "least_change_taken_as_resolved": "12%"}, "Young's modulus": {"bar": "missed, with an error in a change of 21% (23% among films), against a bar of 11% and 64% for predicting no change", "least_change_taken_as_resolved": "26%"}, "refractive index": {"bar": "missed, with an error in a change of 4.1% among films, against a bar of 3.5% and 19% for predicting no change", "least_change_taken_as_resolved": "7%"}, "dielectric constant κ": {"bar": "missed, with an error in a change of 37% (45% among films), against a bar of 15% and 90% for predicting no change", "least_change_taken_as_resolved": "57%"}, "Tauc gap": {"bar": "missed, with an error in a change of 23%, against a bar of 9% and 39% for predicting no change", "least_change_taken_as_resolved": "26%"}, "mean bond length": {"bar": "missed, with an error in a change of 2.7% among films, against a bar of 2% and 22% for predicting no change", "least_change_taken_as_resolved": "4%"}, "mean coordination number": {"bar": "missed, with an error in a change of 13% (15% among films), against a bar of 10% and 69% for predicting no change", "least_change_taken_as_resolved": "17%"}}}, "density_g_per_cm3": {"mean": 2.31, "standard_error": 0.037, "cells": 6}, "youngs_modulus_gpa": {"mean": 67.673, "standard_error": 2.856, "cells": 6}, "refractive_index": {"mean": 1.506, "standard_error": 0.013, "cells": 4}, "static_dielectric_constant": {"mean": 4.679, "standard_error": 0.222, "cells": 4}, "tauc_gap_ev": {"mean": 6.842, "standard_error": 0.052, "cells": 4}, "mean_coordination": {"mean": 3.831, "standard_error": 0.026, "cells": 6}, "mean_bond_length_angstrom": {"mean": 1.629, "standard_error": 0.005, "cells": 6}, "formation_energy_ev_per_atom": {"mean": -2.903, "standard_error": 0.006, "cells": 6}, "reuss_lower_bound_on_youngs_modulus_gpa": 58.573, "neighbours": {"Al": {"O": {"number": 4.217, "median_distance_angstrom": 1.778}}, "B": {"O": {"number": 3.082, "median_distance_angstrom": 1.37}}, "O": {"Al": {"number": 0.926, "median_distance_angstrom": 1.778}, "B": {"number": 0.497, "median_distance_angstrom": 1.37}, "Si": {"number": 0.857, "median_distance_angstrom": 1.618}}, "Si": {"O": {"number": 4.0, "median_distance_angstrom": 1.618}}}, "spectrum": {"note": "Near and below the gap it includes the defect states that so fast a quench leaves.", "photon_energy_ev": [5.8, 6.3, 6.8, 7.3, 7.8, 8.3, 8.8, 9.3, 9.8], "epsilon_2": [0.0, 0.003, 0.021, 0.074, 0.168, 0.312, 0.544, 0.831, 1.151]}, "notes_on_the_results": {"remarks": ["HSE06's highest filled and lowest empty levels at Γ, which may be a defect's, lie 5.96, 6.07, 6.13, 5.87 eV apart in the cells. It puts the six levels on each side of the gap 1.14 eV further apart, on average, than r²SCAN does.", "Tauc's line is fitted to the cells' mean r²SCAN spectrum of independent electrons, raised by that much, where α is 30,000 to 200,000 cm⁻¹. α first reaches 10,000 cm⁻¹ at 7.10 eV and 100,000 cm⁻¹ at 8.60 eV.", "The cells' own indices are 1.474, 1.525, 1.529, 1.495, and those cells' mean density is 2.294 g/cm³."]}, "run_times": ["melt and quench on the learned potential PET-MAD-S 1.6 (with VASP's single points, to correct its pressure), 6 runs (99 to 102 atoms): 6,332 to 9,479 s each on 4 vCPUs (AMD EPYC).", "r²SCAN+rVV10 relaxation in VASP, 6 runs (99 to 102 atoms): 308 to 1,344 s each on 16 vCPUs (AMD EPYC, Intel Xeon).", "r²SCAN response to a field in VASP, 4 runs (99 to 102 atoms): 537 to 1,494 s each on 16 vCPUs (AMD EPYC, Intel Xeon).", "r²SCAN response to a field in VASP (again, by damped steps, as the Born charges had missed their sum rule), 3 runs (99 to 102 atoms): 975 to 3,214 s each on 16 vCPUs (AMD EPYC, Intel Xeon).", "r²SCAN+rVV10 force constants in VASP, 4 runs (99 to 102 atoms): 506 to 824 s each on 16 vCPUs (AMD EPYC, Intel Xeon).", "r²SCAN+rVV10 elastic constants in VASP, 6 runs (99 to 102 atoms): 534 to 1,084 s each on 16 vCPUs (AMD EPYC, Intel Xeon).", "HSE06 levels in VASP, 4 runs (99 to 102 atoms): 135 to 208 s each on 16 vCPUs (AMD EPYC).", "r²SCAN optical spectrum in VASP, 4 runs (99 to 102 atoms): 351 to 759 s each on 16 vCPUs (AMD EPYC)."]}